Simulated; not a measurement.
{"material": "amorphous SiO₂/largely crystalline HfO₂ with an oxide layer of Tb, at 10.9×10¹⁴ cations/cm²", "family": "thinner and thicker dipole layers between amorphous silica and largely crystalline hafnia", "design": {"dopant": "Tb", "codopant": null, "share": 50, "cations": 12}, "added_cations_1e14_per_cm2": {"Tb": 10.88}, "method": "Learned potentials made this structure. NEP89 quenched the two films, and PET-MAD relaxed them, and then, with every mass set to 25 u, melted the middle of the stack at 5000 K, held it at 3200 K for 4.5 ps, cooled it to 1400 K in 9 ps and then to 100 K, and relaxed it. r²SCAN in our DFT code at 500 eV (PAW, Γ point, dipole correction) then relaxed it for up to 12 steps, towards 0.12 eV/Å. Atoms tagged 0 stayed where the potentials put them, and those tagged 2 moved as one body. The undoped stacks' and crystalline oxides' values were calculated beforehand in our DFT code, with the same PAW files. A threshold shift is the vacuum step of a blank, which is the same stack with a layer of HfO₂, less this stack's. The learned potential is poor for open 4f shells, so it melted Y in place of Tb, and only the DFT relaxation tells the two apart. There Tb is trivalent, with its 4f electrons held in the core, so their levels are left out of the gap. The blank's layer has as many cations as this one. What HSE06 adds to the blank is taken from a blank with eight. No cell was tested for whether bonds still join the silica to the hafnia.", "check_against_measurements": "At this dose the method failed its check. With La, Al and Y, mean shifts from the blank were 0.37 V off, where predicting no shift gives 0.29, though the three came out in the measured order. From the stack with no layer, which wasn't the check's zero, they were 0.20 V off. The measured values were interpolated or scaled from other doses, and the other elements and quantities are unchecked at this one. No measured shift was compared for Tb.", "limits": "There is no silicon channel, gate metal or fixed charge, and the layer was put at the interface by hand. The potentials have no explicit long-range electrostatics. PET-MAD's energies favour large dipoles more than r²SCAN's do, so it probably exaggerates differences between layers. The slab's free faces can set its gap. The melt's height is fixed by an assumed volume for each oxide, which the added thickness mostly repeats.", "note": "This is one small glass. Its step scatters from glass to glass by 0.6 to 1.2 V, depending on the layer, so only the mean of many is a prediction. A state's shares are as our DFT code divides it among the atoms, and another division would give other shares.", "caution": "Some of these results are doubtful; see the notes after them.", "zero_of_the_shifts": "The blank only adds HfO₂ to HfO₂, which should shift nothing, yet its vacuum step lies 0.41 ± 0.05 V from that of the stack with no layer, for an unknown cause. So the zero of these shifts is unsure by about that much, and those from the blank were mostly more negative than the measured ones.", "threshold_shift_of_all_cells_V": {"mean": -0.633, "standard_error": 0.089, "cells": 128, "mean_from_the_stack_with_no_layer": -0.223}, "r2SCAN": {"vacuum_step_hafnia_less_silica_eV": 0.005, "slab_gap_eV": 3.668, "highest_filled_state_shares": {"Si": 0.0, "O": 0.95, "Hf": 0.04, "Tb": 0.0}, "lowest_empty_state_shares": {"Si": 0.09, "O": 0.6, "Hf": 0.04, "Tb": 0.27}, "threshold_shift_V": -1.917, "largest_force_left_eV_per_angstrom": 0.38, "dopants": {"Tb": {"effective_coordination_number": 5.56, "oxygen_bond_angstrom": 2.293, "share_of_its_oxygens_on_Si": 0.39, "share_of_its_oxygens_on_Hf": 0.69}}, "Si_O_Si_bridges": 41, "oxygens_on_one_Si": 15, "O_O_bonds": 0}, "structure_from_the_learned_potentials": {"cell_angstrom": [10.5, 10.5, 31.0], "elements": "Si O Si O O O O O O Si O O O O Si Si O Si O Si O O O O Si O Si Si O O Si O O Si Si Si O O O Si O Si O O O Si Si Si Si O O O O O O O O O O O Si Si O O Si O O Si O O O O O O O Hf Hf O O Hf O O O Hf O O Hf O Hf O O Hf O Hf O O Hf Hf O O Hf O O Hf O O O O Hf Hf Hf O O O O O Hf O Hf O O O O O O O O Hf Hf O O O Hf Hf Hf O O O O O O Hf Hf O O Tb O O O O Tb O O O Tb O O O O Tb O O Tb Tb O Tb Tb O O Tb O Tb Tb Tb", "tags": "000101000011010100011110011110011111011001010010000110010001110111100011112121111121212121212111112212112121222211122122222112111221221212221222111111111111111111111111111111", "positions_angstrom": [[9.522, 5.212, 6.606], [1.116, 10.161, 7.816], [8.882, 2.516, 6.599], [9.225, 3.551, 14.493], [2.77, 6.05, 5.773], [7.766, 3.716, 12.19], [8.828, 3.955, 5.822], [6.67, 3.954, 9.172], [2.35, 8.626, 5.891], [1.227, 9.735, 6.226], [1.452, 5.672, 15.545], [9.7, 5.627, 12.546], [7.623, 1.512, 6.332], [4.596, 8.302, 10.263], [9.323, 7.994, 6.545], [2.626, 5.078, 9.274], [2.025, 3.406, 5.511], [4.542, 7.228, 9.056], [2.175, 1.933, 7.561], [2.38, 1.718, 13.643], [7.462, 1.48, 10.483], [0.777, 1.899, 9.718], [2.288, 1.875, 12.0], [5.944, 7.46, 8.238], [6.15, 8.318, 6.858], [2.903, 8.955, 12.112], [8.893, 6.922, 11.833], [0.32, 7.368, 9.371], [2.504, 0.161, 9.93], [8.635, 5.38, 7.973], [1.447, 2.0, 6.104], [6.8, 9.395, 10.535], [5.486, 3.1, 17.588], [5.524, 8.944, 11.503], [9.243, 4.218, 11.813], [1.373, 2.735, 10.982], [1.71, 0.561, 5.383], [5.398, 2.824, 11.096], [5.478, 10.346, 12.481], [3.375, 7.465, 6.341], [9.518, 6.581, 5.763], [9.546, 9.881, 12.318], [7.717, 8.217, 6.438], [4.104, 5.782, 9.767], [3.365, 7.484, 7.967], [2.111, 4.739, 6.487], [1.631, 4.733, 16.866], [8.258, 4.146, 8.948], [6.875, 0.624, 7.498], [3.033, 4.495, 7.782], [9.944, 7.774, 8.051], [9.26, 10.136, 10.727], [0.16, 3.339, 11.952], [5.924, 9.937, 6.95], [8.842, 2.826, 8.197], [0.698, 9.94, 12.203], [4.935, 7.755, 5.886], [0.576, 4.932, 6.985], [10.242, 9.147, 5.857], [1.36, 6.09, 9.241], [7.886, 10.438, 9.982], [6.264, 2.438, 9.81], [5.98, 1.523, 8.49], [9.704, 7.129, 10.471], [1.916, 9.545, 11.017], [9.195, 4.365, 10.212], [7.457, 6.388, 11.432], [1.67, 0.915, 8.714], [10.326, 1.927, 6.227], [8.086, 10.448, 8.343], [2.305, 3.946, 10.38], [1.256, 8.511, 9.977], [8.313, 2.674, 16.813], [8.741, 5.389, 17.146], [1.431, 4.661, 25.612], [7.811, 4.531, 15.563], [8.436, 6.106, 24.082], [8.484, 0.034, 16.787], [8.006, 8.683, 20.445], [8.639, 9.89, 18.792], [8.182, 3.215, 21.691], [6.53, 3.012, 14.722], [6.679, 2.27, 23.606], [9.944, 2.215, 21.475], [1.424, 2.218, 25.549], [4.873, 8.76, 21.172], [3.18, 3.513, 25.188], [0.132, 3.799, 20.482], [6.681, 3.52, 25.193], [7.992, 4.452, 19.459], [4.934, 9.912, 25.609], [3.414, 2.29, 21.34], [10.178, 7.513, 23.591], [3.275, 7.614, 21.44], [9.929, 1.401, 19.521], [7.773, 6.363, 14.599], [5.026, 9.863, 14.473], [6.662, 1.591, 17.218], [6.684, 10.24, 23.795], [8.437, 9.918, 25.606], [7.017, 4.71, 21.23], [3.184, 4.984, 23.797], [7.022, 0.759, 19.027], [6.496, 7.725, 21.442], [10.181, 10.239, 23.785], [8.606, 0.706, 21.958], [3.179, 2.263, 23.601], [10.399, 9.275, 19.355], [4.934, 0.855, 24.086], [10.184, 8.767, 25.175], [1.432, 0.852, 24.074], [10.173, 2.267, 23.595], [1.418, 1.391, 21.802], [1.448, 6.365, 21.95], [8.143, 6.285, 21.965], [8.432, 2.225, 25.558], [4.934, 6.103, 24.085], [5.091, 6.198, 21.991], [3.186, 8.766, 25.179], [6.694, 7.518, 23.6], [3.188, 7.512, 23.596], [3.186, 10.236, 23.788], [4.928, 4.664, 25.617], [5.534, 0.706, 15.794], [1.793, 8.938, 21.248], [1.434, 7.47, 25.544], [5.454, 3.438, 20.768], [1.357, 5.357, 20.201], [8.333, 6.412, 18.853], [8.444, 7.474, 25.557], [6.683, 4.991, 23.803], [2.87, 3.984, 20.358], [8.432, 0.859, 24.08], [1.433, 6.098, 24.078], [5.749, 6.853, 14.552], [4.927, 2.221, 25.562], [6.451, 6.38, 19.813], [4.939, 7.471, 25.555], [8.433, 4.668, 25.613], [10.183, 4.985, 23.792], [0.767, 3.352, 16.486], [6.689, 8.768, 25.185], [10.18, 3.514, 25.184], [1.435, 9.912, 25.599], [6.604, 8.75, 14.978], [4.602, 3.811, 15.544], [10.03, 6.515, 19.886], [5.595, 7.777, 12.599], [5.006, 5.257, 13.55], [10.48, 9.463, 14.994], [1.478, 0.136, 19.941], [3.104, 0.359, 14.165], [3.204, 4.515, 17.196], [3.098, 6.512, 19.77], [8.641, 8.382, 15.613], [5.846, 5.527, 16.09], [3.267, 1.231, 19.756], [9.075, 8.324, 12.705], [2.977, 3.119, 14.18], [10.179, 8.062, 21.34], [3.947, 8.245, 14.886], [0.885, 5.154, 18.226], [1.91, 8.961, 14.102], [6.711, 1.494, 21.159], [4.848, 1.042, 22.031], [5.773, 5.135, 11.616], [9.729, 3.498, 18.375], [8.721, 0.484, 13.217], [0.869, 1.734, 14.182], [9.622, 1.287, 15.304], [8.272, 8.128, 17.758], [6.852, 1.874, 12.859], [4.497, 4.717, 19.042], [0.758, 4.079, 14.266]]}, "structure_after_r2SCAN": {"cell_angstrom": [10.5, 10.5, 31.0], "elements": "Si O Si O O O O O O Si O O O O Si Si O Si O Si O O O O Si O Si Si O O Si O O Si Si Si O O O Si O Si O O O Si Si Si Si O O O O O O O O O O O Si Si O O Si O O Si O O O O O O O Hf Hf O O Hf O O O Hf O O Hf O Hf O O Hf O Hf O O Hf Hf O O Hf O O Hf O O O O Hf Hf Hf O O O O O Hf O Hf O O O O O O O O Hf Hf O O O Hf Hf Hf O O O O O O Hf Hf O O Tb O O O O Tb O O O Tb O O O O Tb O O Tb Tb O Tb Tb O O Tb O Tb Tb Tb", "tags": "000101000011010100011110011110011111011001010010000110010001110111100011112121111121212121212111112212112121222211122122222112111221221212221222111111111111111111111111111111", "positions_angstrom": [[9.522, 5.212, 6.606], [1.116, 10.161, 7.816], [8.882, 2.516, 6.599], [9.284, 3.75, 13.807], [2.77, 6.05, 5.773], [7.516, 3.78, 12.117], [8.828, 3.955, 5.822], [6.67, 3.954, 9.172], [2.35, 8.626, 5.891], [1.227, 9.735, 6.226], [1.526, 6.331, 14.903], [9.681, 5.685, 12.435], [7.623, 1.512, 6.332], [4.558, 8.39, 10.158], [9.323, 7.994, 6.545], [2.63, 5.063, 9.27], [2.025, 3.406, 5.511], [4.542, 7.228, 9.056], [2.175, 1.933, 7.561], [2.364, 1.695, 13.526], [7.428, 1.473, 10.485], [0.717, 1.874, 9.644], [2.186, 1.774, 11.895], [5.944, 7.46, 8.238], [6.15, 8.318, 6.858], [2.897, 8.845, 12.056], [8.866, 6.931, 11.713], [0.374, 7.379, 9.333], [2.544, 0.175, 9.897], [8.635, 5.38, 7.973], [1.447, 2.0, 6.104], [6.839, 9.371, 10.502], [5.507, 3.266, 17.226], [5.528, 8.914, 11.392], [9.132, 4.144, 12.022], [1.324, 2.705, 10.896], [1.71, 0.561, 5.383], [5.302, 2.785, 11.027], [5.364, 10.301, 12.322], [3.375, 7.465, 6.341], [9.518, 6.581, 5.763], [9.58, 9.876, 12.214], [7.717, 8.217, 6.438], [4.095, 5.792, 9.763], [3.365, 7.484, 7.967], [2.111, 4.739, 6.487], [1.798, 5.463, 16.297], [8.258, 4.146, 8.948], [6.875, 0.624, 7.498], [3.033, 4.495, 7.782], [9.944, 7.774, 8.051], [9.309, 10.127, 10.619], [0.162, 3.341, 11.833], [5.924, 9.937, 6.95], [8.842, 2.826, 8.197], [0.723, 9.894, 12.078], [4.935, 7.755, 5.886], [0.576, 4.932, 6.985], [10.242, 9.147, 5.857], [1.362, 6.059, 9.226], [7.902, 10.449, 9.97], [6.25, 2.447, 9.792], [5.98, 1.523, 8.49], [9.804, 7.225, 10.465], [1.961, 9.518, 10.952], [9.062, 4.282, 10.317], [7.46, 6.459, 11.17], [1.67, 0.915, 8.714], [10.326, 1.927, 6.227], [8.086, 10.448, 8.343], [2.316, 3.9, 10.342], [1.392, 8.492, 9.853], [8.526, 2.966, 16.366], [8.94, 5.771, 16.594], [1.5, 5.025, 24.992], [7.873, 4.794, 15.208], [8.505, 6.47, 23.462], [8.288, 0.251, 16.232], [8.063, 8.94, 19.852], [8.577, 10.109, 18.212], [8.288, 3.559, 21.106], [6.679, 3.142, 14.622], [6.748, 2.634, 22.986], [10.061, 2.591, 20.861], [1.493, 2.581, 24.929], [4.979, 9.17, 20.598], [3.249, 3.877, 24.568], [0.29, 4.224, 19.925], [6.75, 3.884, 24.572], [8.114, 4.779, 18.88], [5.003, 10.275, 24.988], [3.492, 2.666, 20.705], [10.247, 7.877, 22.971], [3.337, 8.09, 20.858], [10.122, 1.874, 18.908], [7.662, 6.495, 14.124], [4.852, 9.93, 14.275], [6.77, 1.896, 16.652], [6.753, 10.604, 23.175], [8.506, 10.282, 24.986], [7.111, 5.026, 20.693], [3.253, 5.348, 23.176], [7.118, 1.076, 18.481], [6.532, 8.047, 20.869], [10.249, 10.603, 23.164], [8.726, 1.047, 21.307], [3.248, 2.627, 22.98], [10.398, 9.665, 18.669], [5.003, 1.218, 23.466], [10.253, 9.131, 24.554], [1.501, 1.215, 23.453], [10.242, 2.631, 22.974], [1.513, 1.762, 21.169], [1.54, 6.81, 21.345], [8.205, 6.629, 21.347], [8.501, 2.589, 24.938], [5.003, 6.466, 23.465], [5.127, 6.578, 21.381], [3.254, 9.129, 24.558], [6.763, 7.882, 22.98], [3.256, 7.875, 22.976], [3.255, 10.6, 23.168], [4.997, 5.027, 24.996], [5.529, 1.007, 15.198], [1.837, 9.375, 20.609], [1.502, 7.834, 24.924], [5.543, 3.813, 20.215], [1.496, 5.802, 19.63], [8.414, 6.724, 18.382], [8.512, 7.838, 24.936], [6.752, 5.354, 23.182], [2.993, 4.421, 19.752], [8.501, 1.222, 23.46], [1.502, 6.461, 23.458], [5.615, 6.962, 14.409], [4.996, 2.584, 24.942], [6.494, 6.668, 19.242], [5.008, 7.835, 24.934], [8.502, 5.032, 24.993], [10.252, 5.348, 23.172], [1.007, 4.036, 15.984], [6.758, 9.132, 24.564], [10.248, 3.878, 24.564], [1.504, 10.275, 24.979], [6.468, 8.853, 14.726], [4.629, 3.889, 15.28], [10.115, 6.891, 19.359], [5.551, 7.671, 12.405], [4.926, 5.297, 13.463], [10.406, 9.626, 14.624], [1.523, 0.553, 19.248], [2.931, 0.281, 14.068], [3.375, 5.222, 16.566], [3.23, 6.965, 19.206], [8.569, 8.461, 15.099], [6.058, 5.622, 15.898], [3.314, 1.685, 19.077], [9.016, 8.353, 12.605], [3.143, 3.07, 13.868], [10.251, 8.49, 20.767], [3.915, 8.229, 14.802], [1.06, 5.86, 17.648], [1.812, 8.645, 13.992], [6.786, 1.847, 20.568], [4.889, 1.407, 21.405], [5.796, 5.2, 11.512], [9.955, 3.916, 17.832], [8.645, 0.527, 12.964], [0.939, 1.991, 14.193], [9.536, 1.388, 14.841], [8.18, 8.366, 17.235], [6.628, 1.85, 12.773], [4.662, 5.219, 18.531], [0.959, 4.312, 13.846]]}, "notes_on_the_results": {"known_limit": "Where our DFT code holds a lanthanide's 4f shell in the core, it uses pslibrary's PAW files with an added f projector. That projector was set by agreement with VASP, so a repeat in VASP isn't wholly independent. "}, "run_times": ["melt and quench of 2 cells with the learned potential PET-MAD, 64 runs (174 atoms): 2,714 to 5,619 s each on 4 vCPUs (AMD EPYC, Intel Xeon).", "r²SCAN relaxation in our DFT code, 128 runs (174 atoms): 144 to 793 s each on 16 vCPUs (AMD EPYC, Intel Xeon).", "HSE06 single point in our DFT code, 4 runs (174 atoms): 538 to 1,112 s each on 16 vCPUs (AMD EPYC, Intel Xeon)."]}